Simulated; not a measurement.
{"formula": "Cs2TaSBr5", "space_group": "I4mm", "property": "spin–orbit splittings at the band edges", "method": {"name": "r²SCAN with spin–orbit coupling", "program": "dft", "known_error": "In our tests on 11 semiconductors with no atom heavier than tellurium, r²SCAN's split-off energies were typically 5% under the measured ones (in Carrier and Wei, arXiv:cond-mat/0403409), while its gaps are usually too narrow, and its spin splittings have had only one test against measurement (Sakano et al., arXiv:1205.3005)."}, "notes": ["The bands, and so the gap, were made self-consistent with spin–orbit coupling, with no atom moved.", "Coordinates of k are in the reciprocal axes of the conventional cell.", "The remaining notes are on the crystal's structure and ground state.", "The gap of a halide in r²SCAN+rVV10 is typically 25 to 35% too narrow, by our tests."], "caution": "Some of these results are doubtful; see the notes after them.", "values": {"r²SCAN_gap_without_the_coupling_eV": 2.07, "r²SCAN_gap_with_the_coupling_eV": 1.98, "valence_top_at": "Γ", "conduction_bottom_at": "zone-boundary point k = (0, 0, 1)", "valence_spin_splitting_meV": 0, "valence_spin_splitting_coefficient_α_eV_Å": "under 0.05", "conduction_spin_splitting_meV": 0, "conduction_spin_splitting_coefficient_α_eV_Å": "under 0.05"}, "structure": {"cell": {"a": 7.419, "c": 10.867}, "sites": [["Cs", "4b", 0, 0.5, 0], ["Ta", "2a", 0, 0, 0.2256], ["S", "2a", 0, 0, 0.0237], ["Br", "2a", 0, 0, 0.4817], ["Br", "8c", 0.243, 0.243, 0.2513]], "relaxed_in": "r²SCAN+rVV10", "starting_structure": "a guess, made by putting other elements into another crystal's structure, and relaxing or resizing it with learned potentials"}, "ground_state": {"method": "r²SCAN+rVV10", "program": "dft", "energy_above_hull_meV_per_atom": 0, "magnetic_order": "none"}, "notes_on_the_results": {"notes": ["Without the coupling, the valence edge at Γ has three levels within 143 meV. With it, the second pair of levels there lies 44 meV lower than the first, and the third 229 meV lower. The closest fit to one threefold level has a split-off energy of 154 meV. That doesn't count as a value, since without the coupling another level lies only 249 meV beyond them, and may be among those pairs.", "Without the coupling, the conduction edge isn't a threefold level that lies clear of the other bands, so it gets no split-off energy.", "Spins at the valence edge: the band's two branches lie within 1 meV of each other. Near Γ they have no splitting that is linear in k, or one with a coefficient under 0.05 eV Å.", "Spins at the conduction edge: the band's two branches lie within 1 meV of each other. Near the zone-boundary point k = (0, 0, 1) they have no splitting that is linear in k, or one with a coefficient under 0.05 eV Å. The fit gives about 0.025, which is too small to be resolved here."]}, "run_times": {"this_property": ["r²SCAN single point, 2 runs (9 atoms): 8 s (3×3×3 k-mesh) and 16 s (5×5×5 k-mesh) on 4 vCPUs (Intel Xeon).", "r²SCAN single point with band energies, 2 runs (9 atoms, 3×3×3 k-mesh): 10 s (bands at 6 k-points) and 22 s (bands at 43 k-points) on 4 vCPUs (Intel Xeon).", "r²SCAN+SOC single point with band energies (9 atoms, 3×3×3 k-mesh, with a search for the band edges over many further k-points): 26 s on 16 vCPUs (Intel Xeon).", "Together these used 11 vCPU-minutes."]}}